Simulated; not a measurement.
{"formula": "SrNiF6", "space_group": "R-3", "property": "spin–orbit splittings at the band edges", "method": {"name": "r²SCAN with spin–orbit coupling", "program": "dft", "known_error": "In our tests on 11 semiconductors with no atom heavier than tellurium, r²SCAN's split-off energies were typically 5% under the measured ones (in Carrier and Wei, arXiv:cond-mat/0403409), while its gaps are usually too narrow, and its spin splittings have had only one test against measurement (Sakano et al., arXiv:1205.3005)."}, "notes": ["The bands, and so the gap, were made self-consistent with spin–orbit coupling, with no atom moved.", "The crystal has an inversion, which with time reversal keeps every level twofold, so no band's spins are split.", "Coordinates of k are in the reciprocal axes of the conventional cell.", "The remaining notes are on the crystal's structure and ground state.", "In a compound of low-spin Fe, Co or Ni without moments, the gap in r²SCAN+U can be too wide as well as too narrow."], "caution": "The crystal's structure or ground state is in some doubt; see the notes after the results.", "structure": {"cell": {"a": 5.109, "c": 14.239}, "sites": [["Sr", "3a", 0, 0, 0], ["Ni", "3b", 0, 0, 0.5], ["F", "18f", -0.0615, 0.2464, 0.5724]], "relaxed_in": "r²SCAN+U (U = 2.4 eV on Ni)", "starting_structure": "a guess, made by putting other elements into a structure that a learned potential had relaxed, and scaling its cell"}, "values": {"r²SCAN_gap_without_the_coupling_eV": 2.41, "r²SCAN_gap_with_the_coupling_eV": 2.4, "valence_top_at": "zone-boundary point k = (0.5, 0, 0.5)", "conduction_bottom_at": "zone-boundary point k = (0, 0.5, 1)", "valence_spin_splitting_meV": 0, "valence_spin_splitting_coefficient_α_eV_Å": 0, "conduction_spin_splitting_meV": 0, "conduction_spin_splitting_coefficient_α_eV_Å": 0}, "ground_state": {"method": "r²SCAN+U", "program": "dft", "energy_above_hull_meV_per_atom": 35, "magnetic_order": "none"}, "notes_on_the_results": {"notes": ["Without the coupling, neither edge is a threefold level that lies clear of the other bands, so no split-off energy is given.", "The remaining notes are on the crystal's structure and ground state.", "The crystal's relaxation moved far from the starting structure.", "The crystal lies 35 meV per atom above another structure of this formula, a measured one (COD 1541846) in space group R-3m."]}, "run_times": {"this_property": ["r²SCAN single point, 2 runs (8 atoms): 6 s (98 k-points) and 12 s (432 k-points) on 4 vCPUs (Intel Xeon).", "r²SCAN single point with band energies, 2 runs (8 atoms, 98 k-points): 8 s (bands at 29 k-points) and 12 s (bands at 91 k-points) on 4 vCPUs (Intel Xeon).", "r²SCAN+SOC single point with band energies (8 atoms, 98 k-points, with a search for the band edges over many further k-points): 8 s on 16 vCPUs (Intel Xeon).", "Together these used 4.7 vCPU-minutes."]}}